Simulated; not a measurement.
{"formula": "MgNbF6", "space_group": "C2/m", "property": "electric field gradients and quadrupole couplings", "method": {"name": "r²SCAN", "program": "dft", "known_error": "In our tests on 74 crystals, none a known magnet or with a U, 83 quadrupole couplings lay typically 10% from the measured ones, but small ones can be far off, and in four salts with nearly degenerate d orbitals Fe's Mössbauer splittings were mostly 1.6 to 3 times too large."}, "notes": ["The gradients are for atoms at rest. Vzz is the tensor's principal value of largest size. A coupling is the size of eQVzz/h, for the isotope's tabulated quadrupole moment Q (Stone, IAEA, INDC(NDS)-0833, 2021). A site's number counts its element's sites in the structure's order.", "The gradients are those of the magnetic state, whose order, uneven filling of the orbitals or slight distortion can give a site a gradient or an asymmetry that the structure's symmetry forbids. Where it makes a site's atoms differ, the largest is given. An NQR line leaves out the hyperfine field of that order, which would split it.", "The remaining notes are on the crystal's structure and ground state.", "r²SCAN can choose the wrong magnetic order, or give one to a crystal that really has none."], "caution": "Some of these results are doubtful; see the notes after them.", "structure": {"cell": {"a": 9.07, "b": 5.698, "c": 5.331, "beta": 122.88}, "sites": [["Mg", "2a", 0, 0, 0], ["Nb", "2d", 0, 0.5, 0.5], ["F", "4i", 0.252, 0, 0.1492], ["F", "8j", 0.0427, 0.2465, 0.2945]], "relaxed_in": "r²SCAN", "starting_structure": "a calculated one, made by putting other elements into a structure from the Materials Project or the Crystallography Open Database and relaxing it with the learned potential PET-OMat"}, "values": {"sites": {"Mg": {"Vzz_1e21_V_per_m2": -0.34, "asymmetry": 0.17, "isotope": "25Mg", "quadrupole_coupling_size_MHz": 1.63, "highest_NQR_line_MHz": 0.485}, "Nb": {"Vzz_1e21_V_per_m2": -12.5, "asymmetry": 0.82, "Vzz_axis": "along a", "isotope": "93Nb", "quadrupole_coupling_size_MHz": 96.4, "highest_NQR_line_MHz": 15.2}, "F1": {"Vzz_1e21_V_per_m2": 7.31, "asymmetry": 0.37}, "F2": {"Vzz_1e21_V_per_m2": 7.23, "asymmetry": 0.33}}}, "ground_state": {"method": "r²SCAN", "program": "dft", "energy_above_hull_meV_per_atom": 11, "magnetic_order": "ferromagnetic", "kind_of_order_is_decided_in_this_method": false}, "notes_on_the_results": {"notes": ["By Löwdin's projections, Nb's d orbitals hold 2.84 electrons, and dxy + dx²−y² − (dxz + dyz)/2 − dz² is −0.61, with z along the axis of Vzz. These counts move charge from anions to cations, so they compare only between sites with like neighbours, and to about 0.03 electron. A positive imbalance makes Vzz more positive, but uneven p orbitals, which aren't counted, often outweigh it.", "Where the asymmetry is near 1, Vzz's sign and axis say little.", "The remaining notes are on the crystal's structure and ground state.", "The crystal's relaxation began in space group Fm-3m with 8 atoms in the primitive cell, and didn't keep that symmetry.", "The magnetic order is undecided, since the lowest states are too close to rank with confidence.", "Without a U, the gap in r²SCAN of a compound with moments on an open d shell can be several times too narrow."]}, "run_times": {"this_property": ["r²SCAN single point with electric field gradients (32 atoms, 96 k-points, spin-polarised): 53 s on 16 vCPUs (AMD EPYC).", "r²SCAN single point (32 atoms, 96 k-points, spin-polarised): 61 s on 16 vCPUs (AMD EPYC).", "Together these used 30 vCPU-minutes."]}}